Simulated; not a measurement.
{"formula": "SrPaMoO6", "space_group": "P-31c", "property": "magnetocrystalline anisotropy and orbital moments", "method": {"name": "r²SCAN with spin–orbit coupling", "program": "dft", "known_error": "Our tests hardly cover such a crystal, and so don't give its error."}, "notes": ["These values belong to the calculated collinear order, which may well not be the real one, and another order would have others.", "With 4d and 5d ions we have set three insulators against measurements, whose sizes are uncertain by a factor of two or three. For SrRu₂O₆ and NaOsO₃ r²SCAN gave the measured easy axis, but a smaller size, by up to about five times, or fifteen with canting left out. For (NH₄)₂ReF₆, with rubidium standing in for its ammonium, it gave about twice the size that a powder's susceptibility suggests, and the other sign.", "The finest k-mesh has 196 points, with a smearing of 0.05 eV.", "The anisotropy is for 0 K, and includes the dipolar energy.", "The remaining notes are on the crystal's structure and ground state.", "Few compounds of Pa have been made, so a missing competing phase is likelier than usual.", "r²SCAN can choose the wrong magnetic order, or give one to a crystal that really has none."], "caution": "Some of these results are doubtful; see the notes after them.", "structure": {"cell": {"a": 5.614, "c": 10.202}, "sites": [["Sr", "2b", 0, 0, 0], ["Pa", "2c", "1/3", "2/3", 0.25], ["Mo", "2d", "2/3", "1/3", 0.25], ["O", "12i", 0.0262, 0.383, 0.6458]], "relaxed_in": "r²SCAN", "starting_structure": "a calculated one from the Alexandria database"}, "values": {"spin_magnetisation_T": 0.08}, "ground_state": {"method": "r²SCAN", "program": "dft", "energy_above_hull_meV_per_atom": 174, "magnetic_order": "ferromagnetic", "kind_of_order_is_decided_in_this_method": false}, "notes_on_the_results": {"notes": ["These values may be far off, even in sign, since it is an insulator whose Mo has 1 of one spin's d orbitals, and none of the other's, over 80% full.", "The anisotropy is from self-consistent runs with spin–orbit coupling, which is too strong in a 5f shell for second variation. In r²SCAN, without the coupling, the spin moments within atomic spheres are Pa 0.08, Mo 0.50 μB. Without spin–orbit coupling, and on a rough k-mesh, the gap is about 0.4 eV. With the coupling, the narrowest in the self-consistent runs is 0.33 eV.", "The spins come out lying in the plane at right angles to c. Along c they cost 0.303 meV per magnetic atom more, so K = −0.348 MJ/m³. In our tests on insulators semilocal functionals have missed by as much as this K, so which direction is easiest is in some doubt.", "The anisotropy field 2|K|/M would be 10.5 T, but no field, magnetic hardness or energy product is given as a value where μ₀M is under 0.2 T.", "None of our tests against measurement had a 5f shell with so small a moment, or none.", "The remaining notes are on the crystal's structure and ground state.", "The magnetic order is undecided, since the lowest states are too close to rank with confidence.", "Without a U, the gap in r²SCAN of a compound with moments on an open d shell can be several times too narrow."]}, "run_times": {"this_property": ["r²SCAN single point with force-theorem magnetic anisotropy, stopped by an error (18 atoms, 75 k-points, spin-polarised): 25 s on 16 vCPUs (Intel Xeon).", "r²SCAN single point (18 atoms, 75 k-points, spin-polarised): 48 s on 4 vCPUs (Intel Xeon).", "pymatgen, Ewald sums of magnetic dipoles: 1 s on 4 vCPUs (Intel Xeon).", "r²SCAN+SOC single point, 4 runs (18 atoms): from 78 s (75 k-points) to 5.2 min (196 k-points) on 16 vCPUs (Intel Xeon), summing to 13 min.", "Together these used 3.5 vCPU-hours."]}}